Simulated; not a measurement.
{"formula": "TaIr2Pd", "space_group": "P4/mmm", "property": "plasma frequency and Fermi velocity", "method": {"name": "r²SCAN", "program": "The DFT code and BoltzTraP2 26.3.1", "known_error": "In our tests on 28 metals, its plasma frequencies missed the measured ones by 13% in the median and were mostly too high, most of all in the magnets Fe and FeSn, at 1.7 and 2.6 times the measured."}, "notes": ["BoltzTraP2 interpolated the bands from 308 irreducible k-points. The sums over the Fermi surface are at 300 K, without spin–orbit coupling. The plasma frequency is Drude's, unscreened. All electrons are taken to have one mean free path λ, which isn't calculated. Correlations that make electrons heavier are left out."], "values": {"plasma_frequency_eV": 4.72, "rms_fermi_velocity_1e5_m_per_s": 4.33, "resistivity_times_mean_free_path_1e-16_ohm_m2": 10.7, "lowest_plasma_frequency_eV": 4.47, "highest_plasma_frequency_eV": 4.84, "resistivity_times_mean_free_path_along_best_axis_1e-16_ohm_m2": 10.3, "resistivity_times_mean_free_path_along_worst_axis_1e-16_ohm_m2": 11.7}, "structure": {"cell": {"a": 3.962, "c": 3.806}, "sites": [["Ta", "1a", 0, 0, 0], ["Ir", "2e", 0, 0.5, 0.5], ["Pd", "1c", 0.5, 0.5, 0]], "relaxed_in": "r²SCAN", "starting_structure": "a calculated one from the Alexandria database"}, "ground_state": {"method": "r²SCAN", "program": "dft", "energy_above_hull_meV_per_atom": 105, "magnetic_order": "none"}, "notes_on_the_results": {"notes": ["The plasma frequency is 4.84 eV in the ab plane and 4.47 along c, with a root mean square of 4.72. On their own k-mesh, these sums have 0.68 states per eV and atom at the Fermi level.", "The resistivity times λ is 10.3 × 10⁻¹⁶ Ω m² in the ab plane and 11.7 along c, with a harmonic mean of 10.7."]}, "run_times": {"this_property": ["r²SCAN single point with band energies, 3 runs (4 atoms, 686 k-points): from 12 s (bands at 128 k-points) to 18 s (bands at 320 k-points) on 4 vCPUs (Intel Xeon), summing to 42 s.", "BoltzTraP2, band interpolation and Boltzmann transport, 2 runs (4 atoms, 7 bands): 9 s (128 irreducible k-points) and 10 s (308 irreducible k-points) on 4 vCPUs (AMD EPYC).", "Together these used 4.1 vCPU-minutes."]}}